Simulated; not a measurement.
{"formula": "Na2Zr(OH)6", "space_group": "P-3", "property": "spin–orbit splittings at the band edges", "method": {"name": "r²SCAN with spin–orbit coupling", "program": "dft", "known_error": "In our tests on 11 semiconductors with no atom heavier than tellurium, r²SCAN's split-off energies were typically 5% under the measured ones (in Carrier and Wei, arXiv:cond-mat/0403409), while its gaps are usually too narrow, and its spin splittings have had only one test against measurement (Sakano et al., arXiv:1205.3005)."}, "notes": ["The bands, and so the gap, were made self-consistent with spin–orbit coupling, with no atom moved.", "The crystal has an inversion, which with time reversal keeps every level twofold, so no band's spins are split.", "The remaining notes are on the crystal's structure and ground state.", "The gap in r²SCAN+rVV10 is typically 20 to 30% too narrow, by our tests."], "structure": {"cell": {"a": 5.896, "c": 4.684}, "sites": [["Na", "2d", "1/3", "2/3", 0.0389], ["Zr", "1a", 0, 0, 0], ["O", "6g", 0.009, 0.3026, 0.752], ["H", "6g", 0.1111, 0.3522, 0.5773]], "relaxed_in": "r²SCAN+rVV10", "starting_structure": "a calculated one, made by putting other elements into a structure from the Materials Project or the Crystallography Open Database and relaxing it with the learned potential PET-OMat"}, "values": {"r²SCAN_gap_without_the_coupling_eV": 5.7, "r²SCAN_gap_with_the_coupling_eV": 5.68, "valence_top_at": "Γ", "conduction_bottom_at": "M", "valence_spin_splitting_meV": 0, "valence_spin_splitting_coefficient_α_eV_Å": 0, "conduction_spin_splitting_meV": 0, "conduction_spin_splitting_coefficient_α_eV_Å": 0}, "ground_state": {"method": "r²SCAN+rVV10", "program": "dft", "energy_above_hull_meV_per_atom": 11, "magnetic_order": "none"}, "notes_on_the_results": {"notes": ["Without the coupling, neither edge is a threefold level that lies clear of the other bands, so no split-off energy is given."]}, "run_times": {"this_property": ["r²SCAN single point, 2 runs (15 atoms): 4 s (80 k-points) and 7 s (324 k-points) on 4 vCPUs (AMD EPYC).", "r²SCAN single point with band energies, 2 runs (15 atoms, 80 k-points): 6 s (bands at 74 k-points) and 6 s (bands at 25 k-points) on 4 vCPUs (AMD EPYC).", "r²SCAN+SOC single point with band energies (15 atoms, 80 k-points, with a search for the band edges over many further k-points): 7 s on 16 vCPUs (AMD EPYC).", "Together these used 3.4 vCPU-minutes."]}}